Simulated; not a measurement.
{"film": "amorphous InGaZnO₄", "defect": "one H in an oxygen vacancy", "method": "Plane-wave PAW DFT in VASP 6.6.1, with the potentials In_d, Ga_d_GW, Zn, O and H, at 450 eV, in a periodic amorphous cell of about 72 metal atoms, made self-consistent at the one k-point (¼, ¼, ¼). Each run begins with a rough one in PBEsol, which in a charged cell gives a BRMIX warning, as it starts from neutral atoms. Every run is a single point at a structure that r²SCAN relaxed in our DFT code, in a cell that a learned potential had quenched. A defect's structure is a minimum from a search about one site. It needn't be the lowest there, nor its charge the stable one. The cell has one defect for about 100 O, and a uniform background cancels any charge. Its O are matched to the perfect film's by the least movement, which also names any vacant site, and a distance from the defect is from the nearest of that site and its H. r²SCAN and LAK are meta-GGAs, and HSE06 is a screened hybrid. A shift is a core electron's binding energy, as XPS sees it, less its element's mean in the perfect cell. An initial-state shift has no hole, and is that of the depth of r²SCAN's 1s level, for the metals too. A shift with the hole comes from the cost in total energy of taking an electron from one atom's O 1s, In 3d, Ga 2p or Zn 2p shell and out of the cell, while the valence electrons relax, without spin, and the atoms and the other core electrons are held. That cost less the 1s level's depth is set against its mean over eight O, or two atoms of that metal, drawn at random from the perfect cell, and the difference is added to the initial-state shift. A defect's cell is aligned with the perfect one on the levels of the half of the atoms that lie furthest from the defect. The atoms described are any hydroxyl's O, the nearest metal to any H on metal and, where electrons are trapped, the nearby metal or pair of metals whose spheres gain most s electrons in r²SCAN. Beside an H, those must also match the metals that hold the electrons in our DFT code. If that leaves no O or no metal, the most changed one is added, which is that within 4 Å whose 1s level the defect moves most, up or down. In, Ga and Zn count as bonded to O within 2.65, 2.35 and 2.5 Å, and to H within 2.45, 2.2 and 2.25, and H to O within 1.3.", "film's_making": "The film is modelled by 8 cubic, periodic and stoichiometric cells of 168 atoms, with no surface and no hydrogen of their own. A learned potential cooled each from a melt, at 10 K/ps from 1,900 to 700 K, at no pressure. r²SCAN relaxed the cells to zero pressure, though a cube keeps a shear stress of about 1 GPa, and aged them: it put a vacancy (neutral, and +2) or a proton at each O, or a hydride beside each metal atom, relaxed, undid that and relaxed again, and kept any form that was over 0.04 eV lower with no O–O or metal–metal bond. A wider search can still find lower ones. A sputtered or ALD film isn't made so, and its structure may differ.", "known_errors": "An initial-state shift can have the wrong sign beside a defect: in our first 450 or so defects, r²SCAN's hole added 0.4 to 1.0 eV at a hydroxyl, and took 0.3 to 1.0 eV from a metal with trapped electrons, 0.2 ± 0.1 from a hydride's metal and 0.1 ± 0.2 from an O beside a vacancy. Beside a charged defect that was alone, with no free carriers, the shifts would be roughly 0.2 eV higher for each positive charge and lower for each negative one, which can be 100% of them, and that isn't added. The few drawn atoms leave the zero of the shifts with a hole unsure by about 0.04 eV, or 8% of a shift of 0.5 eV. In five defects' cells, a cutoff of 600 eV or four k-points moved r²SCAN's shifts by at most 0.01 eV, or 2% of their mean size. Between gases, such shifts were within about 5% of those of PySCF with all electrons, though each metal had only two or three gases. No larger cell was tried, and no second code has repeated a film.", "lab_check": "Against hydroxyls' measured O 1s shifts in eight crystalline hydroxides and oxyhydroxides, r²SCAN's were 14% (0.16 eV) off on average, mostly too small, which passes our bar of 25%. LAK's and HSE06's were 12% off. In amorphous InGaZnO₄, ZnGa₂O₄ and ZnAl₂O₄, seven separations of O 1s from a metal's line, less the same in that metal's own oxide, were 92% (0.23 eV) off in r²SCAN, which misses that bar, though the sources themselves scatter by 0.1 to 0.3 eV. The shifts of metal–metal bonds in GaSe and InSe had the right sign and were 33% too small, but are too few for a test. No shift at a vacancy or a hydride was checked.", "series": "XPS shifts: single H atoms in oxygen vacancies in amorphous InGaZnO₄", "cell": {"name": "cell 1, site 94", "atoms_with_no_defect": "In24 Ga24 Zn24 O96", "side_Å": 12.93, "film's_density_g/cm³": 5.84}, "charge": "+1", "hydrogen_is": "H on metal", "metals_about_the_vacant_site_in_the_perfect_film": "In3", "atoms_within_4_Å_of_the_defect_or_described_below,_by_their_numbers_in_this_cell,_xyz_in_Å": "the vacant site: 0.19 -0.28 0.01; H 167: 0.00 0.00 0.00; In 13: 0.40 1.60 0.69; In 17: -1.42 -0.85 -1.18; O 139: 0.17 -2.24 -1.04; In 3: 2.04 -1.60 -0.53; O 127: 0.84 0.54 2.53; O 166: -2.61 -0.69 0.62; O 153: 2.54 0.31 -1.35; O 121: 0.42 2.51 -1.24; O 162: 1.54 -2.34 1.53; O 126: -2.37 1.15 -1.32; Zn 51: 1.10 1.26 -2.49; O 86: -0.31 0.04 -3.00; O 94: -1.58 2.56 0.82; In 2: 0.24 -1.43 2.92; Ga 38: -2.74 1.11 1.22; O 76: -1.02 -2.77 2.04; Zn 65: -1.51 2.87 -1.26; O 101: 1.68 2.94 1.48; O 72: 3.65 0.80 1.25; O 82: -2.21 1.13 3.01; O 164: 2.49 -1.84 -2.77; O 136: -2.15 -2.51 -2.34", "atoms": [{"line": "O 1s of atom 136", "is": "the most changed O within 4 Å", "neighbours_(and_how_many_O_each_metal_has)": "Ga at 1.83 Å (4 O), In at 2.12 Å (5 O), In at 2.15 Å (5 O)", "from_the_defect_Å": 4.0, "in_the_perfect_film": "Ga at 1.87 Å (4 O), In at 2.11 Å (5 O), In at 2.14 Å (5 O)", "moved_from_there_Å": 0.26, "initial-state_shift_in_r²SCAN_eV": -0.2, "of_which_the_change_from_the_perfect_film_eV": -0.39, "shift_with_the_hole_eV": {"r²SCAN": -0.17, "LAK": -0.16, "HSE06": -0.14}}, {"line": "In 3d of atom 13", "is": "the nearest metal to an H on metal", "neighbours": "O at 2.03, 2.13, 2.17 and 2.21 Å; H at 1.78 Å; nearest metal Zn at 3.01 Å", "from_the_defect_Å": 1.78, "in_the_perfect_film": "O at 2.04, 2.05, 2.13, 2.16 and 2.19 Å; nearest metal Zn at 3.03 Å", "moved_from_there_Å": 0.07, "initial-state_shift_in_r²SCAN_eV": 0.15, "of_which_the_change_from_the_perfect_film_eV": 0.31, "shift_with_the_hole_eV": {"r²SCAN": 0.04, "LAK": 0.01, "HSE06": 0.01}}], "other_atoms_within_4_Å": {"columns": "the atom (and its neighbours), its distance from the defect in Å, its initial-state shift in r²SCAN, and the change in that from the perfect film, in eV", "rows": ["In 17 (5 O and 1 H, was 5 O) 2.03 0.15 -0.10", "O 139 (In3, was In2Zn) 2.23 -0.68 0.26", "In 3 (5 O) 2.33 0.03 0.57", "O 127 (In3Zn) 2.73 0.16 0.05", "O 166 (In2Ga) 2.77 -0.22 -0.03", "O 153 (In2GaZn) 2.77 0.36 0.01", "O 121 (InZn3) 2.83 0.14 -0.06", "O 162 (In2GaZn) 2.89 -0.30 0.01", "O 126 (InGaZn) 2.95 0.01 0.01", "Zn 51 (4 O) 3.00 0.22 0.14", "O 86 (InGaZn2) 3.02 0.27 -0.11", "O 94 (InGaZn2) 3.12 0.77 -0.13", "In 2 (5 O) 3.13 -0.22 -0.05", "Ga 38 (4 O) 3.20 -0.04 -0.08", "O 76 (InGaZn) 3.44 -0.48 0.00", "Zn 65 (4 O) 3.48 0.41 -0.07", "O 101 (In2Zn) 3.70 -0.49 0.01", "O 72 (In2Ga) 3.82 -0.08 -0.28", "O 82 (InGaZn) 3.90 -0.25 -0.06", "O 164 (InGaZn2, was In2GaZn) 3.93 0.05 0.01"]}, "initial-state_shifts_in_r²SCAN_of_the_cell's_95_O": {"mean_change_from_the_perfect_film_of_the_15_within_4_Å_eV": -0.05, "greatest_eV": {"here": 0.78, "at_the_same_sites_in_the_perfect_film": 0.9}, "number_over_+0.8_eV": {"here": 0, "at_the_same_sites_in_the_perfect_film": 1}}, "rough_addition_to_the_shifts_beside_the_defect_if_it_were_alone,_with_no_background_or_free_carriers,_as_a_point_charge_in_the_film's_calculated_static_permittivity_eV": 0.2, "mean_seconds_for_one_hole_on_16_vCPUs,_with_the_last_two_starting_from_r²SCAN's_orbitals": {"the start in PBEsol": 212, "r²SCAN": 371, "LAK": 416, "HSE06": 2602}, "run_times": ["r²SCAN ground state, with core levels and field gradients, in VASP, 2 runs (168 atoms): 564 to 577 s each on 16 vCPUs (AMD EPYC, Intel Xeon).", "single points with a core hole in r²SCAN, then LAK, then HSE06, in VASP, 2 runs (168 atoms): 3,557 to 3,646 s each on 16 vCPUs (AMD EPYC).", "LAK ground state, with core levels and field gradients, in VASP (168 atoms): 759 s on 16 vCPUs (AMD EPYC).", "HSE06 ground state, with core levels and field gradients, in VASP (168 atoms): 3,200 s on 16 vCPUs (AMD EPYC)."]}